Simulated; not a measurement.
{"formula": "Ag4SbS5", "space_group": "I4/m", "property": "electric field gradients and quadrupole couplings", "method": {"name": "r²SCAN", "program": "dft", "known_error": "In our tests on 74 crystals, 83 quadrupole couplings of various elements lay typically 10% from the measured ones, and within 25% four times in five, though small ones can be far off."}, "notes": ["The gradients are for atoms at rest. Vzz is the tensor's principal value of largest size. A coupling is the size of eQVzz/h, for the isotope's tabulated quadrupole moment Q (Stone, IAEA, INDC(NDS)-0833, 2021). A site's number counts its element's sites in the structure's order.", "Spin–orbit coupling is left out, which can move the gradients at and beside Sb. In our tests it moved some heavy elements' by next to nothing, and Bi's in Bi₂Se₃ by over half."], "caution": "Some of these results are doubtful; see the notes after them.", "structure": {"cell": {"a": 8.567, "c": 5.261}, "sites": [["Ag", "8h", 0.2047, 0.3961, 0], ["Sb", "2a", 0, 0, 0], ["S", "2b", 0, 0, 0.5], ["S", "8h", 0.0798, 0.7083, 0]], "relaxed_in": "r²SCAN", "starting_structure": "a calculated one from the Alexandria database"}, "values": {"sites": {"Ag": {"Vzz_1e21_V_per_m2": 2.66, "asymmetry": 0.21}, "Sb": {"Vzz_1e21_V_per_m2": 12.6, "asymmetry": 0.0, "Vzz_axis": "along c (towards a neighbouring S)", "isotope": "121Sb", "quadrupole_coupling_size_MHz": 165, "highest_NQR_line_MHz": 49.5}, "S1": {"Vzz_1e21_V_per_m2": 7.31, "asymmetry": 0.0, "isotope": "33S", "quadrupole_coupling_size_MHz": 12.3, "highest_NQR_line_MHz": 6.14}, "S2": {"Vzz_1e21_V_per_m2": 5.42, "asymmetry": 0.68, "isotope": "33S", "quadrupole_coupling_size_MHz": 9.09, "highest_NQR_line_MHz": 4.88}}}, "ground_state": {"method": "r²SCAN", "program": "dft", "energy_above_hull_meV_per_atom": 58, "magnetic_order": "none"}, "notes_on_the_results": {"notes": ["By Löwdin's projections, Sb's p orbital along the axis of Vzz holds 0.76 electrons, and the two across it 0.82 each on average. These counts move charge from anions to cations, so they compare only between sites with like neighbours, and to about 0.03 electron. In our tests an imbalance of under 0.2 electron followed the gradient poorly.", "At Ag, S1 and S2, a coarser mesh of k-points may change the gradient by up to a quarter, or by 0.04 × 10²¹ V/m² where it is small."]}, "run_times": {"this_property": ["r²SCAN single point with electric field gradients, 2 runs (10 atoms): 19 s (2,048 k-points) and 24 s (1,215 k-points) on 16 vCPUs (Intel Xeon).", "r²SCAN single point (10 atoms, 500 k-points): 41 s on 4 vCPUs (Intel Xeon).", "Together these used 14 vCPU-minutes."]}}